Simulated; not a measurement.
{"film": "amorphous In–Ga–Zn oxide (In:Ga:Zn = 2:2:1)", "defect": "one added H", "method": "Plane-wave PAW DFT in VASP 6.6.1, with the potentials In_d, Ga_d_GW, Zn, O and H, at 450 eV, in a periodic amorphous cell of about 72 metal atoms, made self-consistent at the one k-point (¼, ¼, ¼). Each run begins with a rough one in PBEsol, which in a charged cell gives a BRMIX warning, as it starts from neutral atoms. Every run is a single point at a structure that r²SCAN relaxed in our DFT code, in a cell that a learned potential had quenched. A defect's structure is a minimum from a search about one site. It needn't be the lowest there, nor its charge the stable one. The cell has one defect for about 100 O, and a uniform background cancels any charge. Its O are matched to the perfect film's by the least movement, which also names any vacant site, and a distance from the defect is from the nearest of that site and its H. The O K edge is the absorption of X-rays by one O's 1s electron, in the dipole approximation, as the mean of three polarisations. The cell is made self-consistent, without spin, with a whole 1s electron or half of one taken from that O and from the cell, in the meta-GGA r²SCAN or LAK. With that density held, the empty levels are found at four special k-points. A line's energy is its level, plus the cost in total energy of the whole hole in the same functional, plus one constant for each method, which puts crystalline ZnO's highest peak at 537.6 eV, the median of seven published spectra, which span 1.1 eV. Lines are Gaussians, 1 eV wide at half height, and there are no vibrations or excitations of a second electron. Everything is for 528 to 548 eV. The edge is where the cross-section first reaches 0.25 Mb, the mean energy is weighted by it, and a peak is a maximum that stands out by 3% of the highest. An initial-state shift is the depth of r²SCAN's 1s level with no hole, less the mean in the perfect cell. For that, the levels of the half of the atoms that lie furthest from the defect are aligned with the perfect cell's. The O is the hydroxyl's, or at a vacancy the one within 4 Å whose level the vacancy changes most, up or down. It's compared with the O at the same site of the perfect film. A film's spectrum would be the mean over all its O. The initial-state shifts aren't corrected for the charged defect's periodic images or background. In, Ga and Zn count as bonded to O within 2.65, 2.35 and 2.5 Å, and to H within 2.45, 2.2 and 2.25, and H to O within 1.3.", "film's_making": "The film is modelled by 8 cubic, periodic and stoichiometric cells of 168 atoms, with no surface and no hydrogen of their own. A learned potential cooled each from a melt, at 10 K/ps from 1,900 to 700 K, at no pressure. r²SCAN relaxed the cells to zero pressure, though a cube keeps a shear stress of about 1 GPa, and aged them: it put a vacancy (neutral, and +2) or a proton at each O, or a hydride beside each metal atom, relaxed, undid that and relaxed again, and kept any form that was over 0.04 eV lower with no O–O or metal–metal bond. A wider search can still find lower ones. A sputtered or ALD film isn't made so, and its structure may differ.", "known_errors": "At three sites in r²SCAN with a whole hole, a 3×3×3 mesh in place of the four k-points changed the cross-section by 1% on average, and moved the edge and peaks by at most 0.1 eV, though a faint peak can come or go. No larger cell was tried, and no second code has repeated a spectrum.", "lab_check": "Six measured peaks of crystalline β-Ga₂O₃, In₂O₃ and Mg(OH)₂ were compared with our nearest ones. On the scale that we had fixed beforehand, from the highest peaks of ZnO and MgO, r²SCAN's with a whole hole were 1.0 eV off on average, or 30% of the peaks' spacing, which misses our bar of 15%. That matched different peaks of MgO, so after seeing the spectra we set the scale here on ZnO alone. On it the miss is 0.5 eV (15%) with a whole hole in either functional, which is no fresh test. Half a hole does as well on the oxides, but gives no separate first peak in the hydroxide. The heights weren't checked, and we found no measured spectrum of a film like these or of a defect.", "series": "O K edges: added H atoms in amorphous In–Ga–Zn oxide (In:Ga:Zn = 2:2:1)", "cell": {"name": "cell 6, site 84", "atoms_with_no_defect": "In28 Ga28 Zn14 O98", "side_Å": 13.03, "film's_density_g/cm³": 5.88}, "charge": "+1", "hydrogen_is": "a hydroxyl", "atoms_within_4_Å_of_the_defect_or_described_below,_by_their_numbers_in_this_cell,_xyz_in_Å": "H 168: 0.00 0.00 0.00; O 72: 0.47 -0.51 0.70; O 129: -0.41 0.56 -1.54; Ga 34: -0.75 -1.49 1.65; Ga 32: 0.87 -0.66 -2.23; Zn 59: 0.56 2.25 -1.19; In 16: 2.16 0.56 1.57; O 75: 2.10 1.76 -0.06; O 161: -2.21 -1.80 0.60; O 97: 0.23 -2.35 -1.82; Zn 64: -1.56 -2.55 -1.08; O 138: 2.60 -0.59 -1.78; O 84: -1.38 -0.53 3.07; In 18: -1.82 0.35 -3.03; O 162: -0.05 2.51 2.71; Ga 46: 3.14 1.27 -1.54; O 77: 1.33 0.22 3.48; O 165: 0.14 -2.77 2.64; O 158: 3.63 -0.85 0.95; O 155: -3.40 0.91 1.57; Ga 42: -0.49 1.00 3.70; O 71: 1.76 1.96 -2.86; O 118: -0.10 3.93 -0.66; Ga 54: -3.66 -0.89 1.33", "O": "atom 72", "is": "a hydroxyl's O", "neighbours_(and_how_many_O_each_metal_has)": "Ga at 1.83 Å (4 O), In at 2.18 Å (5 O); H at 0.986 Å", "from_the_defect_Å": 0.99, "in_the_perfect_film": "Ga at 1.80 Å (4 O), Ga at 1.88 Å (4 O), In at 2.14 Å (5 O)", "moved_from_there_Å": 0.39, "initial-state_shift_in_r²SCAN_eV": 0.66, "of_which_the_change_from_the_perfect_film_eV": 0.79, "absorption_in_the_perfect_film": {"cross-section_in_Mb_at_every_0.5_eV_from_528_eV": {"r²SCAN, whole hole": "0.00 0.00 0.00 0.00 0.00 0.00 0.01 0.05 0.12 0.26 0.46 0.64 0.68 0.67 0.76 0.91 1.01 0.88 0.76 0.94 1.21 1.14 0.91 0.80 0.77 0.62 0.46 0.38 0.32 0.32 0.37 0.37 0.33 0.35 0.37 0.33 0.28 0.26 0.28 0.31 0.31", "r²SCAN, half a hole": "0.00 0.00 0.00 0.00 0.00 0.01 0.03 0.08 0.13 0.23 0.39 0.56 0.56 0.55 0.66 0.86 0.94 0.82 0.74 0.97 1.24 1.33 1.30 1.25 1.15 0.93 0.72 0.54 0.45 0.47 0.48 0.43 0.43 0.45 0.42 0.35 0.31 0.32 0.34 0.35 0.36", "LAK, whole hole": "0.00 0.00 0.00 0.00 0.00 0.00 0.02 0.06 0.14 0.28 0.46 0.60 0.63 0.68 0.81 0.91 0.94 0.81 0.72 0.91 1.16 1.08 0.87 0.78 0.75 0.60 0.45 0.39 0.33 0.33 0.37 0.36 0.33 0.35 0.35 0.31 0.27 0.27 0.29 0.30 0.29"}, "peaks_in_eV_(and_Mb)": {"r²SCAN, whole hole": "535.9 (1.01), 538.1 (1.22), 543.2 (0.38), 544.9 (0.37)", "r²SCAN, half a hole": "533.7 (0.58), 535.9 (0.94), 538.5 (1.33), 542.8 (0.49)", "LAK, whole hole": "535.9 (0.95), 538.1 (1.17), 543.2 (0.37)"}, "edge_eV": {"r²SCAN, whole hole": 532.47, "r²SCAN, half a hole": 532.58, "LAK, whole hole": 532.41}, "mean_energy_eV": {"r²SCAN, whole hole": 538.75, "r²SCAN, half a hole": 539.23, "LAK, whole hole": 538.75}}, "absorption_with_the_defect": {"cross-section_in_Mb_at_every_0.5_eV_from_528_eV": {"r²SCAN, whole hole": "0.00 0.00 0.00 0.00 0.00 0.00 0.00 0.00 0.01 0.03 0.10 0.23 0.42 0.57 0.56 0.52 0.62 0.77 0.91 1.03 1.07 1.21 1.58 1.70 1.34 0.90 0.71 0.65 0.54 0.42 0.36 0.37 0.37 0.32 0.28 0.30 0.33 0.31 0.28 0.27 0.28", "r²SCAN, half a hole": "0.00 0.00 0.00 0.00 0.00 0.00 0.00 0.01 0.02 0.05 0.11 0.19 0.31 0.45 0.46 0.40 0.45 0.60 0.73 0.76 0.73 0.86 1.15 1.38 1.53 1.46 1.32 1.28 1.13 0.83 0.66 0.63 0.54 0.42 0.40 0.42 0.40 0.35 0.32 0.33 0.35", "LAK, whole hole": "0.00 0.00 0.00 0.00 0.00 0.00 0.00 0.00 0.01 0.03 0.10 0.22 0.39 0.53 0.55 0.57 0.69 0.76 0.82 0.96 1.05 1.19 1.53 1.64 1.31 0.90 0.70 0.64 0.56 0.44 0.37 0.37 0.37 0.33 0.28 0.29 0.32 0.31 0.29 0.28 0.28"}, "peaks_in_eV_(and_Mb)": {"r²SCAN, whole hole": "534.7 (0.59), 539.4 (1.71)", "r²SCAN, half a hole": "534.8 (0.48), 540.1 (1.53)", "LAK, whole hole": "539.3 (1.66)"}, "edge_eV": {"r²SCAN, whole hole": 533.56, "r²SCAN, half a hole": 533.76, "LAK, whole hole": 533.59}, "mean_energy_eV": {"r²SCAN, whole hole": 539.57, "r²SCAN, half a hole": 540.39, "LAK, whole hole": 539.6}}, "change_from_the_perfect_film_eV": {"edge": {"r²SCAN, whole hole": 1.1, "r²SCAN, half a hole": 1.17, "LAK, whole hole": 1.18}, "mean energy": {"r²SCAN, whole hole": 0.82, "r²SCAN, half a hole": 1.16, "LAK, whole hole": 0.85}}, "run_times": ["r²SCAN ground state, with core levels and field gradients, in VASP, 2 runs (168 to 169 atoms): 786 to 792 s each on 16 vCPUs (Intel Xeon).", "r²SCAN single point with a core hole, and its absorption at that density, in VASP, 2 runs (168 to 169 atoms): 2,357 to 3,194 s each on 16 vCPUs (AMD EPYC).", "r²SCAN single point with half a core hole, and its absorption at that density, in VASP, 2 runs (168 to 169 atoms): 2,125 to 2,916 s each on 16 vCPUs (Intel Xeon).", "LAK single point with a core hole, and its absorption at that density, in VASP, 2 runs (168 to 169 atoms): 2,255 to 6,099 s each on 16 vCPUs (AMD EPYC, Intel Xeon).", "LAK ground state, with core levels and field gradients, in VASP, 2 runs (168 to 169 atoms): 880 to 1,017 s each on 16 vCPUs (AMD EPYC, Intel Xeon)."]}